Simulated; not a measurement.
{"fragment": "CH2CH", "formula": "C2H3", "face": "Mo(321)", "about": "Part of a network of reactions for the thermal atomic layer deposition of Mo on itself. The slab was cut from the crystal at rev-vdW-DF2's lattice (a = 3.149 Å), and is 8.2 Å thick, with its lowest 45% of atoms held. It has narrow (110) terraces, between close-packed steps. In rev-vdW-DF2's tests of this slab with Cl, CO and an adatom, a finer k-mesh than the energies' moved an energy of adsorption by up to 0.02 eV (0.9%), a wider cell (where the site was the same) by 0.010 eV (0.5%), and more held layers by 0.007 eV (0.4%), where the percentages are of those energies' mean size.", "method": "Plane-wave PAW DFT. rev-vdW-DF2 made the structures and vibrations, from starts that learned potentials proposed, and r²SCAN+rVV10, optB88-vdW and RPBE are single points on those structures. optB88-vdW is close kin to rev-vdW-DF2, so their agreement shows little, and RPBE has no dispersion, so it binds large fragments too weakly. A star marks what is adsorbed. Each fragment is alone in its cell on a clean face, where a film that grows is crowded and rough. Energies are electronic, with no zero-point energy unless they say so. The slab is Mo66, with its lowest 30 atoms held, in a cell of 1.11 nm² by 25 Å, with a dipole correction. Its k-mesh is 2×2 shifted for structures and 3×3 for energies, which are extrapolated from a Gaussian smearing of 0.2 eV. Each energy had a search for lower electronic states. rev-vdW-DF2's also tested for a magnet, and the other methods have spin only where it found one. Free molecules and solids were relaxed in rev-vdW-DF2 too, in cells and meshes of their own, and each method has one cutoff for them and the slab. Atoms count as bonded within 1.22 times the sum of their covalent radii plus 0.1 Å, and hollows of different stacking aren't told apart. Wavenumbers are with the slab held still, so by the reduced mass the stretch of a bond to one of its atoms is too low, by up to about half where that atom is much the lighter.", "search": "The learned potential PET-MAD relaxed 40 starts, which were made by docking it at random sites. It then tried 16 changes to the lowest. Another learned potential relaxed 96 more starts. DFT relaxed 5 of the proposed structures.", "known_errors": ["Against 9 binding energies of H, O and small molecules on Ru, Rh and Ir, derived from measurements, the mean absolute error was 0.33 eV (29% of the mean size) in rev-vdW-DF2, 0.49 (43%) in r²SCAN+rVV10, 0.33 (29%) in optB88-vdW and 0.29 (25%) in RPBE. In rev-vdW-DF2, all of them were too strong. RPBE's error is mostly that of NH₃ and two alkanes, which it binds too weakly or not at all. In rev-vdW-DF2, 7 differences between them of over 0.2 eV (0.61 on average) were 25% off, and 100% had the right sign. So rev-vdW-DF2 missed our pass mark (0.2 eV and 25%, with differences under 50% off and 85% right in sign). Trends between faces are barely tested. No measured case had a halogen, a precursor or a large ligand, or was on Mo or a compound.", "A random 75 early fragments were searched again, about three times as hard and from another seed. In rev-vdW-DF2 that found a state over 0.1 eV lower (3% of a mean formation energy) in 6 of them, by at most 0.8 eV. The larger ones among them had had about 50 to 65 starts on PET-MAD, where later ones have 112."], "first_starts_that_became_something_else_on_PET-MAD": {"C2H2* + H*": 1}, "formation_energy_eV": {"reaction": "2 CH4(g) → CH2CH* + 2.5 H2(g)", "rev-vdW-DF2": 0.82, "r²SCAN+rVV10": 0.87, "optB88-vdW": 0.97, "RPBE": 1.82, "range": "1.00 eV, 89% of their mean size (0.15 eV without RPBE)", "signs": "agree"}, "in_rev-vdW-DF2": {"bonded": "C to 3 Mo (×2); H to 1 Mo (×2)", "bonds_to_the_slab_Å": {"C1–Mo(s)": [2.15, 2.23, 2.25], "H2–Mo(s)": [2.02], "C3–Mo(s)": [2.35, 2.4, 2.44], "H4–Mo(s)": [2.09]}, "own_bonds_Å": {"C1–H2": 1.16, "C1–C3": 1.49, "C3–H4": 1.14, "C3–H5": 1.12}, "bader_charge_e": -1.12, "bader_charges_e": {"C1": -0.67, "H2": -0.03, "C3": -0.4, "H4": -0.02, "H5": -0.0}, "work_function_eV": {"clean": 4.45, "with_it": 4.32}, "d_band_centre_of_the_bonded_atoms_when_clean_eV": -0.19, "largest_move_of_a_slab_atom_Å": 0.1, "wavenumbers_cm-1": "277 323 359 387 458 612 662 945 1037 1110 1248 1285 2337 2478 2713", "poses_and_their_eV_above_it_on_the_structures_mesh": [["C to 3 Mo (×2); H to 1 Mo (×2)", 0.0], ["C to 3 Mo; C to 2 Mo; H to 1 Mo", 0.23], ["C to 4 Mo; H to 1 Mo (×2); C to 2 Mo", 0.23], ["C to 3 Mo; C to 4 Mo; H to 1 Mo", 0.5]], "structure_Å": "C1 0.00 0.00 0.47; H2 -0.26 0.96 1.07; C3 -0.95 -1.06 0.91; H4 -0.40 -1.92 1.43; H5 -1.71 -0.67 1.63; Mo(s) -1.08 -0.59 -1.39; Mo(s) 1.83 -0.07 -0.66; Mo(s) -0.12 1.92 -0.70; Mo(s) -3.20 -1.41 0.03; Mo(s) -1.07 -3.28 -0.01"}, "doubts": ["Some of these results are doubtful; see the notes after them."], "notes_on_the_results": {"doubts": ["In DFT 1 of its 5 starts didn't stay whole, and the lowest of those became C2H2* + H*, so this minimum may be a high and short-lived one, whose energy is no guide to how strongly the face binds it."]}, "run_times": ["a search for a fragment's poses with the learned potential PET-MAD (71 atoms): 157 s on 16 vCPUs (Intel Xeon).", "relaxations with a learned potential, and not DFT (71 atoms): 11 s on one shared H100.", "rev-vdW-DF2 relaxation of a slab, 6 runs (66 to 71 atoms): 29 to 358 s each on 16 vCPUs (AMD EPYC, Intel Xeon).", "rev-vdW-DF2 single point on a slab, with a search for lower electronic states, 3 runs (66 to 71 atoms): 16 to 300 s each on 16 vCPUs (AMD EPYC).", "r²SCAN+rVV10 single point on a slab, with a search for lower electronic states, 2 runs (66 to 71 atoms): 117 to 306 s each on 16 vCPUs (AMD EPYC, Intel Xeon).", "optB88-vdW single point on a slab, with a search for lower electronic states, 2 runs (66 to 71 atoms): 36 to 63 s each on 16 vCPUs (AMD EPYC).", "RPBE single point on a slab, with a search for lower electronic states, 2 runs (66 to 71 atoms): 34 to 53 s each on 16 vCPUs (AMD EPYC).", "rev-vdW-DF2 force constants of an adsorbate by finite differences in the DFT code (71 atoms): 531 s on 16 vCPUs (AMD EPYC)."]}